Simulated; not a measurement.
{"material": "amorphous SiO₂/largely crystalline HfO₂ with an oxide layer of 50% Ca and 50% Sn", "family": "dipole layers between amorphous silica and largely crystalline hafnia", "design": {"dopant": "Sn", "codopant": "Ca", "share": 50}, "added_cations_1e14_per_cm2": {"Ca": 3.63, "Sn": 3.63}, "method": "Learned potentials made this structure. NEP89 quenched the two films, and PET-MAD relaxed them, and then, with every mass set to 25 u, melted the middle of the stack at 5000 K, held it at 3200 K for 4.5 ps, cooled it to 1400 K in 9 ps and then to 100 K, and relaxed it. r²SCAN at 500 eV (PAW, Γ point, dipole correction) then relaxed it for up to 12 steps, towards 0.12 eV/Å. Atoms tagged 0 stayed where the potentials put them, and those tagged 2 moved as one body. The undoped stacks' and crystalline oxides' values were calculated beforehand in the DFT code, with the same PAW files. A threshold shift is the vacuum step of a blank, which is the same stack with a layer of HfO₂, less this stack's.", "check_against_measurements": "This method missed its check: for six elements, differences between mean shifts were 0.32 V off, where 0.25 was allowed and predicting no change gives 0.44. That supports a large change's direction, and not its size. The other quantities are unchecked. No measured shift was compared for Ca. No measured shift was compared for Sn.", "limits": "There is no silicon channel, gate metal or fixed charge, and the layer was put at the interface by hand. The potentials have no explicit long-range electrostatics. PET-MAD's energies favour large dipoles more than r²SCAN's do, so it probably exaggerates differences between layers. The slab's free faces can set its gap. The melt's height is fixed by an assumed volume for each oxide, which the added thickness mostly repeats.", "note": "This is one small glass. Its step scatters from glass to glass by 0.6 to 1.2 V, depending on the layer, so only the mean of many is a prediction. A state's shares are as the DFT code divides it among the atoms, and another division would give other shares.", "zero_of_the_shifts": "The blank only adds HfO₂ to HfO₂, which should shift nothing, yet its vacuum step lies 0.26 ± 0.05 V from that of the stack with no layer, for an unknown cause. So the zero of these shifts is unsure by about that much, and those from the blank were mostly more negative than the measured ones.", "threshold_shift_of_all_cells_V": {"mean": -0.522, "standard_error": 0.074, "cells": 123, "mean_from_the_stack_with_no_layer": -0.273}, "r2SCAN": {"vacuum_step_hafnia_less_silica_eV": -1.839, "slab_gap_eV": 3.2, "highest_filled_state_shares": {"O": 0.94, "Si": 0.04, "Hf": 0.0, "Ca": 0.02, "Sn": 0.0}, "lowest_empty_state_shares": {"O": 0.59, "Si": 0.02, "Hf": 0.08, "Ca": 0.01, "Sn": 0.3}, "threshold_shift_V": 0.47, "largest_force_left_eV_per_angstrom": 0.086, "dopants": {"Ca": {"effective_coordination_number": 4.69, "oxygen_bond_angstrom": 2.298, "share_of_its_oxygens_on_Si": 0.81, "share_of_its_oxygens_on_Hf": 0.38}, "Sn": {"effective_coordination_number": 5.12, "oxygen_bond_angstrom": 2.042, "share_of_its_oxygens_on_Si": 0.37, "share_of_its_oxygens_on_Hf": 0.63}}, "Si_O_Si_bridges": 40, "oxygens_on_one_Si": 17, "O_O_bonds": 0}, "structure_from_the_learned_potentials": {"cell_angstrom": [10.5, 10.5, 29.0], "elements": "O O Si O O O O Si Si O O Si O O O Si O O Si Si Si O O Si O O O Si O O Si Si O O O O O Si Si O O O Si Si O O Si O O Si O O O O O O O O O Si O Si Si O O O O Si Si O O Si Hf O O O Hf Hf O O O Hf O Hf O Hf Hf O O Hf Hf O O O O Hf O O O O Hf Hf O Hf Hf O O O O O O O O O Hf Hf Hf Hf O O O O O Hf O O Hf O O O O Hf O O O Hf Hf O O O Hf O O O O O O Ca Ca O O O O O O Ca Sn Sn Ca Sn O Sn O O", "tags": "10001011101011000110110111110011001110110101000100010101111001010000100011221212111121222222212221121212211211221112122212211111111212221122122111111111111111111111", "positions_angstrom": [[0.483, 3.563, 10.768], [0.514, 7.755, 8.057], [7.578, 5.099, 6.096], [5.448, 2.96, 7.45], [1.224, 4.892, 14.644], [6.96, 9.418, 5.878], [7.959, 9.68, 10.213], [0.814, 5.141, 10.726], [2.834, 0.428, 9.684], [1.35, 4.02, 5.511], [8.592, 1.025, 14.73], [0.034, 3.964, 6.496], [1.517, 1.113, 10.392], [3.228, 3.602, 18.056], [3.249, 5.728, 5.742], [6.077, 6.374, 8.349], [7.47, 6.648, 5.522], [10.054, 5.999, 10.01], [1.146, 2.255, 11.555], [3.808, 7.034, 6.506], [6.911, 2.392, 11.575], [6.352, 3.962, 11.527], [5.039, 7.69, 5.677], [9.26, 2.084, 13.685], [4.648, 4.667, 14.223], [10.497, 1.755, 12.687], [7.521, 1.847, 10.208], [5.265, 4.874, 10.722], [6.71, 7.757, 7.782], [0.316, 5.029, 7.687], [7.922, 0.48, 9.342], [4.745, 0.051, 12.248], [4.504, 6.445, 7.88], [2.979, 3.756, 7.582], [4.036, 2.211, 15.701], [3.799, 10.38, 10.908], [9.007, 6.03, 15.054], [4.164, 3.02, 8.407], [4.445, 6.001, 13.336], [3.028, 6.72, 13.862], [4.05, 3.232, 5.259], [1.864, 5.743, 9.581], [5.555, 2.891, 5.843], [9.448, 7.47, 14.378], [9.461, 0.794, 8.69], [3.743, 1.508, 8.815], [9.966, 0.881, 7.16], [5.825, 9.412, 12.444], [0.534, 10.145, 6.848], [2.902, 4.169, 5.991], [2.411, 9.718, 8.587], [6.089, 6.123, 9.967], [6.595, 4.036, 5.331], [5.601, 1.52, 12.049], [0.008, 2.388, 6.883], [6.225, 5.618, 16.302], [4.243, 5.531, 11.776], [8.366, 7.744, 13.242], [2.454, 2.714, 12.272], [0.559, 6.25, 8.698], [9.084, 4.483, 5.93], [5.5, 9.039, 17.532], [1.488, 8.949, 7.501], [4.518, 3.93, 9.689], [8.576, 0.774, 6.35], [6.12, 1.372, 5.668], [6.996, 5.216, 7.631], [7.029, 0.372, 6.604], [1.464, 6.115, 13.658], [2.605, 8.134, 6.615], [6.599, 0.377, 8.229], [6.583, 7.89, 6.158], [4.784, 4.004, 16.276], [6.858, 1.33, 17.472], [6.58, 5.542, 23.733], [1.662, 0.294, 21.927], [4.602, 3.562, 19.647], [2.772, 9.04, 22.209], [0.237, 2.124, 19.592], [9.438, 3.792, 21.729], [5.468, 5.525, 19.774], [8.974, 8.931, 17.377], [9.224, 0.356, 18.095], [1.966, 5.402, 18.186], [4.138, 2.044, 23.698], [7.92, 2.311, 16.227], [0.186, 0.29, 23.314], [4.192, 0.294, 21.733], [9.387, 2.043, 23.689], [2.775, 2.043, 22.218], [8.022, 5.541, 22.205], [9.385, 5.546, 23.685], [6.582, 9.036, 23.734], [3.187, 8.948, 20.207], [1.329, 2.042, 23.741], [5.437, 0.288, 23.318], [4.189, 3.79, 21.734], [8.414, 7.098, 18.081], [5.83, 3.818, 18.035], [6.908, 3.789, 21.926], [4.17, 7.174, 19.663], [5.436, 7.288, 23.312], [6.512, 3.167, 15.289], [5.436, 3.79, 23.319], [8.024, 2.04, 22.211], [4.948, 8.446, 16.005], [2.955, 5.531, 20.04], [1.659, 3.792, 21.928], [8.602, 3.987, 17.497], [5.443, 1.706, 19.758], [9.436, 7.29, 21.722], [6.908, 0.29, 21.924], [8.229, 5.401, 20.003], [0.308, 5.364, 19.616], [9.483, 3.706, 19.419], [0.184, 3.791, 23.317], [10.328, 0.05, 19.721], [2.772, 5.543, 22.212], [1.328, 5.544, 23.735], [9.44, 0.295, 21.726], [2.236, 9.099, 15.553], [4.186, 7.289, 21.728], [6.581, 2.038, 23.738], [3.843, 0.234, 19.558], [5.563, 7.471, 18.212], [3.004, 2.128, 20.076], [7.13, 0.595, 19.234], [1.579, 1.294, 16.356], [4.229, 10.274, 17.453], [8.178, 2.147, 20.087], [10.497, 8.63, 18.895], [0.184, 7.291, 23.309], [5.626, 9.644, 19.207], [1.655, 7.292, 21.917], [4.139, 9.039, 23.684], [8.022, 9.04, 22.204], [6.789, 5.694, 18.168], [3.32, 5.538, 16.48], [6.906, 7.29, 21.916], [1.33, 9.038, 23.734], [9.664, 6.962, 19.658], [9.388, 9.042, 23.679], [4.137, 5.544, 23.689], [7.044, 9.331, 17.042], [1.28, 5.7, 12.136], [9.294, 8.632, 15.501], [8.032, 2.605, 12.72], [7.118, 5.088, 14.228], [7.229, 8.053, 11.333], [0.639, 3.752, 17.619], [9.424, 3.304, 14.839], [8.32, 9.394, 20.059], [0.504, 7.379, 13.938], [5.78, 6.848, 13.453], [3.929, 0.316, 13.658], [4.138, 2.648, 13.469], [3.199, 0.353, 15.678], [3.173, 7.5, 16.123], [6.635, 8.764, 14.462], [1.727, 2.101, 18.144], [0.568, 6.305, 17.052], [10.259, 4.779, 16.015], [2.817, 7.328, 18.148], [1.789, 0.209, 18.939]]}, "structure_after_r2SCAN": {"cell_angstrom": [10.5, 10.5, 29.0], "elements": "O O Si O O O O Si Si O O Si O O O Si O O Si Si Si O O Si O O O Si O O Si Si O O O O O Si Si O O O Si Si O O Si O O Si O O O O O O O O O Si O Si Si O O O O Si Si O O Si Hf O O O Hf Hf O O O Hf O Hf O Hf Hf O O Hf Hf O O O O Hf O O O O Hf Hf O Hf Hf O O O O O O O O O Hf Hf Hf Hf O O O O O Hf O O Hf O O O O Hf O O O Hf Hf O O O Hf O O O O O O Ca Ca O O O O O O Ca Sn Sn Ca Sn O Sn O O", "tags": "10001011101011000110110111110011001110110101000100010101111001010000100011221212111121222222212221121212211211221112122212211111111212221122122111111111111111111111", "positions_angstrom": [[0.562, 3.55, 10.668], [0.514, 7.755, 8.057], [7.578, 5.099, 6.096], [5.448, 2.96, 7.45], [1.53, 4.876, 14.572], [6.96, 9.418, 5.878], [7.966, 9.725, 10.226], [0.944, 5.117, 10.673], [2.881, 0.399, 9.662], [1.35, 4.02, 5.511], [8.804, 1.018, 14.635], [0.034, 3.964, 6.496], [1.546, 1.049, 10.34], [3.587, 3.585, 17.884], [3.249, 5.728, 5.742], [6.077, 6.374, 8.349], [7.47, 6.648, 5.522], [10.132, 5.986, 10.052], [1.239, 2.244, 11.436], [3.808, 7.034, 6.506], [7.018, 2.399, 11.518], [6.456, 3.963, 11.483], [5.039, 7.69, 5.677], [9.426, 2.082, 13.574], [4.924, 4.646, 14.103], [10.638, 1.733, 12.576], [7.575, 1.906, 10.116], [5.352, 4.852, 10.683], [6.71, 7.757, 7.782], [0.316, 5.029, 7.687], [7.93, 0.496, 9.321], [4.869, 0.037, 12.161], [4.504, 6.445, 7.88], [2.979, 3.756, 7.582], [4.349, 2.188, 15.566], [3.893, 10.352, 10.847], [9.301, 6.023, 14.881], [4.164, 3.02, 8.407], [4.697, 5.992, 13.243], [3.295, 6.716, 13.791], [4.05, 3.232, 5.259], [1.922, 5.761, 9.497], [5.555, 2.891, 5.843], [9.728, 7.456, 14.186], [9.461, 0.794, 8.69], [3.743, 1.508, 8.815], [9.966, 0.881, 7.16], [5.941, 9.401, 12.398], [0.534, 10.145, 6.848], [2.902, 4.169, 5.991], [2.411, 9.718, 8.587], [6.147, 6.12, 9.953], [6.595, 4.036, 5.331], [5.722, 1.51, 11.985], [0.008, 2.388, 6.883], [6.574, 5.605, 16.122], [4.339, 5.513, 11.73], [8.632, 7.713, 13.059], [2.581, 2.729, 12.07], [0.559, 6.25, 8.698], [9.084, 4.483, 5.93], [5.85, 9.032, 17.332], [1.488, 8.949, 7.501], [4.564, 3.922, 9.677], [8.576, 0.774, 6.35], [6.12, 1.372, 5.668], [6.996, 5.216, 7.631], [7.029, 0.372, 6.604], [1.739, 6.089, 13.56], [2.605, 8.134, 6.615], [6.599, 0.377, 8.229], [6.583, 7.89, 6.158], [5.111, 3.98, 16.123], [7.166, 1.279, 17.328], [7.012, 5.514, 23.541], [2.093, 0.266, 21.735], [4.99, 3.552, 19.459], [3.204, 9.013, 22.017], [0.63, 2.107, 19.418], [9.87, 3.764, 21.536], [5.858, 5.512, 19.58], [9.312, 8.924, 17.166], [9.563, 0.341, 17.913], [2.328, 5.378, 18.016], [4.57, 2.016, 23.505], [8.202, 2.324, 16.122], [0.618, 0.262, 23.122], [4.623, 0.267, 21.541], [9.818, 2.015, 23.496], [3.207, 2.016, 22.026], [8.454, 5.513, 22.013], [9.817, 5.518, 23.492], [7.013, 9.009, 23.541], [3.586, 8.926, 20.017], [1.761, 2.014, 23.549], [5.868, 0.26, 23.126], [4.62, 3.763, 21.542], [8.763, 7.105, 17.896], [6.214, 3.789, 17.855], [7.339, 3.761, 21.734], [4.549, 7.151, 19.47], [5.867, 7.261, 23.119], [6.818, 3.165, 15.156], [5.868, 3.762, 23.127], [8.456, 2.013, 22.019], [5.255, 8.426, 15.823], [3.356, 5.488, 19.851], [2.09, 3.764, 21.736], [8.962, 4.023, 17.335], [5.825, 1.695, 19.603], [9.868, 7.262, 21.53], [7.34, 0.262, 21.732], [8.632, 5.388, 19.822], [0.702, 5.347, 19.472], [9.882, 3.696, 19.266], [0.615, 3.764, 23.124], [10.701, 0.035, 19.511], [3.204, 5.515, 22.019], [1.76, 5.516, 23.543], [9.872, 0.267, 21.534], [2.52, 9.087, 15.45], [4.618, 7.261, 21.535], [7.013, 2.01, 23.545], [4.217, 0.214, 19.37], [5.917, 7.468, 18.014], [3.389, 2.108, 19.883], [7.496, 0.575, 19.084], [1.878, 1.304, 16.189], [4.58, 10.263, 17.271], [8.583, 2.128, 19.899], [10.858, 8.628, 18.694], [0.615, 7.263, 23.116], [5.999, 9.633, 19.004], [2.087, 7.264, 21.724], [4.57, 9.012, 23.491], [8.454, 9.012, 22.011], [7.161, 5.69, 17.968], [3.672, 5.541, 16.334], [7.338, 7.263, 21.724], [1.762, 9.01, 23.541], [10.054, 6.949, 19.442], [9.819, 9.014, 23.487], [4.568, 5.516, 23.497], [7.386, 9.299, 16.81], [1.514, 5.611, 12.065], [9.591, 8.64, 15.285], [8.175, 2.599, 12.631], [7.421, 5.053, 14.027], [7.316, 8.008, 11.253], [0.989, 3.734, 17.452], [9.667, 3.316, 14.687], [8.701, 9.37, 19.875], [0.79, 7.365, 13.785], [6.049, 6.818, 13.27], [4.013, 0.341, 13.533], [4.199, 2.674, 13.338], [3.481, 0.335, 15.54], [3.48, 7.503, 15.978], [6.958, 8.773, 14.33], [2.098, 2.093, 17.97], [0.86, 6.297, 16.944], [10.528, 4.783, 15.893], [3.146, 7.308, 18.0], [2.168, 0.191, 18.737]]}, "run_times": ["melt and quench of 2 cells with the learned potential PET-MAD, 64 runs (164 atoms): 2,916 to 5,098 s each on 4 vCPUs (AMD EPYC, Intel Xeon).", "r²SCAN relaxation, 128 runs (164 atoms): 119 to 1,020 s each on 16 vCPUs (AMD EPYC, Intel Xeon).", "HSE06 single point, 2 runs (164 atoms): 821 to 843 s each on 16 vCPUs (Intel Xeon)."]}